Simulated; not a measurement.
{"formula": "Mg2Ni3P", "space_group": "R-3m", "property": "electric field gradients and quadrupole couplings", "method": {"name": "r²SCAN", "program": "our DFT code", "known_error": "In our tests on 74 crystals, 83 quadrupole couplings of various elements lay typically 10% from the measured ones, and within 25% four times in five, though small ones can be far off."}, "notes": ["The gradients are for atoms at rest. Vzz is the tensor's principal value of largest size. A coupling is the size of eQVzz/h, for the isotope's tabulated quadrupole moment Q (Stone, IAEA, INDC(NDS)-0833, 2021).", "The gradient at Ni is less sure than the known error says. In our repeats of gradients over 0.3 × 10²¹ V/m² that passed our other checks, our DFT code's and VASP's sizes differed by over a quarter at 17 of 48 sites of Ni and 12 of 44 of Ir, against 4% of all others."], "caution": "Some of these results are doubtful; see the notes after them.", "structure": {"cell": {"a": 4.932, "c": 10.767}, "sites": [["Mg", "6c", 0, 0, 0.3742], ["Ni", "9d", 0.5, 0, 0.5], ["P", "3a", 0, 0, 0]], "relaxed_in": "r²SCAN", "starting_structure": "a calculated one from the Materials Project"}, "values": {"sites": {"Mg": {"Vzz_1e21_V_per_m2": -1.45, "asymmetry": 0.0, "Vzz_axis": "along c (towards a neighbouring Mg)", "isotope": "25Mg", "quadrupole_coupling_size_MHz": 6.98, "highest_NQR_line_MHz": 2.09}, "Ni": {"Vzz_1e21_V_per_m2": 5.17, "asymmetry": 0.5, "isotope": "61Ni", "quadrupole_coupling_size_MHz": 20.2, "highest_NQR_line_MHz": 10.5}, "P": {"Vzz_1e21_V_per_m2": -1.77, "asymmetry": 0.0}}}, "ground_state": {"method": "r²SCAN", "program": "our DFT code", "energy_above_hull_meV_per_atom": 0, "magnetic_order": "none"}, "notes_on_the_results": {"notes": ["At Ni and P, a coarser mesh of k-points may change the gradient by up to a quarter, or by 0.04 × 10²¹ V/m² where it is small."]}, "run_times": {"this_property": ["Our DFT code, r²SCAN single point with electric field gradients (6 atoms, 18×18×18 k-mesh): 6 s on 16 vCPUs (AMD EPYC).", "Our DFT code, r²SCAN single point with electric field gradients (6 atoms, 2,646 k-points): 10 s on 4 vCPUs (AMD EPYC).", "Together these used 2.3 vCPU-minutes."]}}